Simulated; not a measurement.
{"formula": "Na2AgCeBr6", "space_group": "C2", "property": "relaxed structure and formation energy", "method": {"name": "r²SCAN+U (U = 1 eV on Ce)", "program": "dft", "known_error": "On oxides and halides of Ce and uranium in our tests, it missed measured formation enthalpies by 0.04 eV per atom on average."}, "notes": ["The hull is built from a list of measured and predicted phases of these elements, in the same method. Most of those were relaxed by a learned potential and then loosely by DFT, which in a few left the potential's cell as it was.", "The energies of the metals with a U, and of O₂, F₂ and Cl₂, each have a shift that is fitted to measured formation enthalpies.", "A label such as Na1 counts that element's sites, in the structure's order.", "The formation energy is relative to bcc Na, fcc Ag, Ce's fitted energy and solid Br₂.", "Our list of phases has no other structure of this formula, so none was compared.", "The electrons with a U may settle in several states, and this is the lowest that a search found in this cell. The moment on Ce is the spin alone, without the orbital moment, which opposes the spin and is usually larger.", "In our tests on UO₂, CeO₂ and CeF₃, the gap in r²SCAN+U was about 1 to 3 eV too narrow (against the measured gaps in Chen and Kaltsoyannis, J. Phys. Chem. C 126, 11426, 2022; Lukens et al., Chemical Science, 2023; and Itoh et al., Journal of Luminescence, 2009).", "r²SCAN+U can choose the wrong magnetic order, or give one to a crystal that really has none."], "caution": "Some of these results are doubtful; see the notes after them.", "structure": {"cell": {"a": 7.485, "b": 12.823, "c": 6.969, "beta": 110.56}, "sites": [["Na", "2a", 0, 0, 0], ["Na", "2a", 0, 0.3332, 0], ["Ag", "2b", 0, 0.8311, 0.5], ["Ce", "2a", 0, 0.662, 0], ["Br", "4c", 0.2332, 0.8294, 0.2542], ["Br", "4c", 0.25, 0.4974, 0.2442], ["Br", "4c", 0.2531, 0.1704, 0.2447]], "relaxed_in": "r²SCAN+U (U = 1 eV on Ce)", "before_relaxation": {"source": "a calculated one, made by putting other elements into a structure from the Materials Project or the Crystallography Open Database and relaxing it with the learned potential PET-OMat", "space_group": "C2", "cell": {"a": 7.665, "b": 13.129, "c": 7.048, "beta": 108.88}, "sites": [["Na", "2a", 0, 0, 0], ["Na", "2a", 0, 0.3375, 0], ["Ag", "2b", 0, 0.8106, 0.5], ["Ce", "2a", 0, 0.6615, 0], ["Br", "4c", 0.2128, 0.8289, 0.2559], ["Br", "4c", 0.2376, 0.5011, 0.2325], ["Br", "4c", 0.2434, 0.1732, 0.2312]]}}, "values": {"formation_energy_eV_per_atom": -1.687, "energy_above_hull_meV_per_atom": 25, "band_gap_eV": 2.13, "gap_is_direct": true, "least_direct_gap_eV": 2.13, "density_g_per_cm3": 4.1, "volume_Å3_per_atom": 31.31, "magnetic_order": "ferromagnetic", "kind_of_order_is_decided_in_this_method": false, "net_moment_μB_per_formula_unit": 1.0, "dimensions_of_bonding": 3, "is_polar": true, "nearest_neighbours_Å": {"Ag–Br": 2.84, "Ce–Br": 2.92, "Na–Br": 2.93}, "neighbours": {"Na1 and Na2": "6 Br at 2.93 to 3.10 Å [NaBr₆ octahedron, angles 85 to 95°]", "Ag": "6 Br (2 at 2.84, 2 at 2.92 and 2 at 2.98 Å) [AgBr₆ octahedron]", "Ce": "6 Br (2 at 2.92 and 4 at 2.94 Å) [CeBr₆ octahedron, angles 86 to 95°]", "Br1, Br2 and Br3": "1 Ag at 2.84 to 2.98 Å, 1 Ce at 2.92 to 2.94 Å and 2 Na at 2.93 to 3.10 Å"}, "lowest_mixture_of_other_formulas": [{"formula": "CeBr3", "space_group": "P6_3/m", "share_of_atoms": 0.4, "formation_energy_eV_per_atom": -2.246, "structure_is_from": "the Materials Project"}, {"formula": "NaBr", "space_group": "Fm-3m", "share_of_atoms": 0.4, "formation_energy_eV_per_atom": -1.807, "structure_is_from": "the Materials Project"}, {"formula": "AgBr", "space_group": "Fm-3m", "share_of_atoms": 0.2, "formation_energy_eV_per_atom": -0.456, "structure_is_from": "the Materials Project"}], "energy_above_that_mixture_meV_per_atom": 25}, "notes_on_the_results": {"notes": ["DFT reaches this structure both by itself and after a learned potential has taken the relaxation's first steps. No distortion of lower symmetry was looked for, except any that an order of spins or orbitals brings, so the crystal may be unstable against one.", "The lowest orders that were compared lie within 1 meV per magnetic atom of each other, so in this method the crystal would order only below about 10 K, if at all, unless other pairs of spins couple more strongly.", "Through its 6 Br, each Na shares edges with 3 Na, 2 Ag and 3 Ce, and corners with 2 Ag. Through its 6 Br, Ag shares edges with 4 Na and 2 Ce, and corners with 4 Na and 2 Ce. Through its 6 Br, Ce shares edges with 6 Na and 2 Ag, and corners with 2 Ag.", "The magnetic order is undecided, since the lowest states are too close to rank with confidence.", "Occupations of the f shells' natural orbitals, out of 1 for each spin, with U = 1 eV on Ce: Ce, majority 1.00, 0.04, 0.03 × 2, 0.01 × 3 and minority 0.03, 0.02 × 2, 0.01 × 3, 0.00.", "The band gap is direct, at the zone-boundary point k = (0, 1, 0.5). Both edges of the gap belong to the majority spin. The valence bands are as high at the zone-boundary point k = (0, 1, 0), to within 0.01 eV. Here k is in the reciprocal axes of the conventional cell."]}, "run_times": {"relaxation_and_ground_state": ["r²SCAN+U single point, 13 runs: from 43 s (10 atoms, 3×3×3 k-mesh, spin-polarised, light settings) to 2.0 min (10 atoms, 36 k-points, spin-polarised) on 4 vCPUs (Intel Xeon), summing to 17 min.", "r²SCAN+U single point, 6 runs (spin-polarised): from 17 s (20 atoms, 20 k-points, light settings) to 1.8 min (10 atoms, 150 k-points) on 16 vCPUs, summing to 4.8 min.", "r²SCAN+U search for the lowest filling of the orbitals, 3 runs (10 atoms, spin-polarised, light settings): from 37 s to 2.4 min (both of those: 12 k-points) on 4 vCPUs (Intel Xeon), summing to 4.0 min.", "r²SCAN+U relaxation, 2 runs (10 atoms, spin-polarised): 1.7 min (36 k-points, 6 steps) and 2.4 min (3×3×3 k-mesh, 8 steps) on 16 vCPUs (Intel Xeon).", "r²SCAN+U single point with band energies, 2 runs (10 atoms, 160 k-points, spin-polarised): 53 s (bands at 60 k-points) and 2.3 min (bands at 79 k-points) on 16 vCPUs.", "Together these used 4.6 vCPU-hours."]}}